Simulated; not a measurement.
{"formula": "CdO", "space_group": "P6_3/m", "property": "electric field gradients and quadrupole couplings", "method": {"name": "r²SCAN", "program": "dft", "known_error": "In our tests on 74 crystals, 83 quadrupole couplings of various elements lay typically 10% from the measured ones, and within 25% four times in five, though small ones can be far off."}, "notes": ["The gradients are for atoms at rest. Vzz is the tensor's principal value of largest size. A coupling is the size of eQVzz/h, for the isotope's tabulated quadrupole moment Q (Stone, IAEA, INDC(NDS)-0833, 2021).", "The remaining notes are on the crystal's structure and ground state.", "The gap of an oxide of Zn, Cd, In or tetravalent Sn in r²SCAN is often half the real one."], "caution": "Some of these results are doubtful; see the notes after them.", "structure": {"cell": {"a": 8.582, "c": 3.698}, "sites": [["Cd", "6h", 0.0854, 0.407, 0.25], ["O", "6h", 0.0742, 0.6672, 0.25]], "relaxed_in": "r²SCAN", "starting_structure": "a calculated one from the Alexandria database"}, "values": {"sites": {"Cd": {"Vzz_1e21_V_per_m2": 13.0, "asymmetry": 0.61}, "O": {"Vzz_1e21_V_per_m2": -2.5, "asymmetry": 0.83, "Vzz_axis": "at right angles to c", "isotope": "17O", "quadrupole_coupling_size_MHz": 1.55, "highest_NQR_line_MHz": 0.421}}}, "ground_state": {"method": "r²SCAN", "program": "dft", "energy_above_hull_meV_per_atom": 167, "magnetic_order": "none"}, "notes_on_the_results": {"notes": ["By Löwdin's projections, O's p orbital along the axis of Vzz holds 1.83 electrons, and the two across it 1.76 each on average. These counts move charge from anions to cations, so they compare only between sites with like neighbours, and to about 0.03 electron. In our tests an imbalance of under 0.2 electron followed the gradient poorly.", "Where the asymmetry is near 1, Vzz's sign and axis say little.", "The remaining notes are on the crystal's structure and ground state.", "The crystal lies 167 meV per atom above another structure of this formula, a measured one (COD 9006671) in space group Fm-3m."]}, "run_times": {"this_property": ["r²SCAN single point with electric field gradients (12 atoms, 250 k-points): 13 s on 4 vCPUs (AMD EPYC).", "r²SCAN single point (12 atoms, 250 k-points): 17 s on 4 vCPUs (AMD EPYC).", "Together these used 2.0 vCPU-minutes."]}}